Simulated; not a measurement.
{"formula": "SrY2O4", "space_group": "Pnma", "property": "Seebeck coefficient against doping and temperature", "of": {"carriers": "holes"}, "method": {"name": "Boltzmann equation at a constant relaxation time, on r²SCAN's bands with spin–orbit coupling", "program": "The DFT code and BoltzTraP2 26.3.1", "known_error": "In our only tests with gaps over 1 eV in r²SCAN, on three oxides and TiCoSb, whose gaps reach 2.2 eV, it fell short of all 14 measured coefficients, typically by a third. Our checks add no k-points between the lines that a note describes, so a value can occasionally be off by several times what they show, above all where many bands cross near an edge, as in a supercell."}, "notes": ["Each mass is that of one parabolic band with as many holes and the same conductivity or Seebeck coefficient.", "The values without an axis are for grains of all orientations side by side.", "While one sign of carrier conducts, the coefficient depends on how the relaxation time changes with energy, and not on its length. The second set of values has scattering in proportion to the density of states, which in doped crystals missed measurements by more, nearly always falling short, and sometimes had the wrong sign.", "Doping only moves the Fermi level in the static crystal's bands, which is crude at 10²¹ per cm³. Phonon drag and polarons are left out, and whether the crystal can be so doped or so heated isn't calculated.", "The remaining notes are on the crystal's structure and ground state.", "The gap in r²SCAN is typically 20 to 30% too narrow, by our tests."], "caution": "Some of these results are doubtful; see the notes after them.", "values": {"net_doping_per_cm3": [1e+18, 1e+19, 1e+20, 1e+21], "seebeck_coefficient_microvolt_per_K": {"300 K": [644, 446, 257, 108], "600 K": [757, 559, 362, 179], "900 K": [817, 619, 421, 230]}, "seebeck_coefficient_with_scattering_by_density_of_states_microvolt_per_K": {"300 K": [558, 361, 172, 32], "600 K": [670, 472, 276, 98], "900 K": [738, 539, 342, 153]}, "seebeck_coefficient_by_axis_microvolt_per_K": {"a": {"300 K": [653, 456, 268, 118], "600 K": [758, 560, 363, 176], "900 K": [808, 610, 412, 217]}, "b": {"300 K": [654, 457, 268, 127], "600 K": [784, 586, 390, 208], "900 K": [842, 644, 446, 254]}, "c": {"300 K": [630, 432, 242, 81], "600 K": [731, 533, 336, 153], "900 K": [799, 600, 403, 214]}}, "conductivity_over_relaxation_time_1e18_per_ohm_m_s": {"300 K": [0.0092, 0.092, 0.89, 6.8], "600 K": [0.0058, 0.058, 0.57, 4.9], "900 K": [0.004, 0.04, 0.39, 3.6]}, "conductivity_over_relaxation_time_by_axis_1e18_per_ohm_m_s": {"a": {"300 K": [0.0088, 0.088, 0.86, 7.2], "600 K": [0.0059, 0.059, 0.58, 5.1], "900 K": [0.004, 0.04, 0.39, 3.6]}, "b": {"300 K": [0.0074, 0.073, 0.71, 5.9], "600 K": [0.0054, 0.054, 0.54, 4.9], "900 K": [0.0042, 0.042, 0.42, 4.0]}, "c": {"300 K": [0.012, 0.11, 1.1, 7.3], "600 K": [0.0061, 0.061, 0.59, 4.6], "900 K": [0.0038, 0.037, 0.37, 3.2]}}, "fermi_level_below_the_valence_band_top_eV": {"300 K": [-0.12, -0.06, 0.0, 0.09], "600 K": [-0.33, -0.21, -0.09, 0.04], "900 K": [-0.56, -0.39, -0.21, -0.02]}, "conductivity_mass_in_electron_masses": {"300 K": [3.1, 3.1, 3.2, 4.1], "600 K": [4.8, 4.8, 4.9, 5.8], "900 K": [7.1, 7.1, 7.2, 7.9]}, "seebeck_mass_in_electron_masses": {"300 K": [3.2, 3.2, 3.3, 3.9], "600 K": [3.8, 3.8, 3.9, 4.0], "900 K": [4.1, 4.1, 4.1, 4.1]}, "highest_power_factor_over_relaxation_time_1e10_W_per_m_K2_s": {"300 K": 8.4, "600 K": 16, "900 K": 19}, "doping_at_that_power_factor_per_cm3": {"300 K": 6e+20, "600 K": 1e+21, "900 K": 1e+21}, "seebeck_coefficient_at_that_power_factor_microvolt_per_K": {"300 K": 138, "600 K": 179, "900 K": 230}, "gap_of_these_bands_eV": 4.29}, "structure": {"cell": {"a": 10.072, "b": 3.409, "c": 11.92}, "sites": [["Sr", "4c", 0.2472, 0.25, 0.1496], ["Y", "4c", 0.0769, 0.25, 0.3879], ["Y", "4c", 0.0771, 0.25, 0.8895], ["O", "4c", 0.075, 0.25, 0.5773], ["O", "4c", 0.2886, 0.25, 0.8249], ["O", "4c", 0.3742, 0.25, 0.5199], ["O", "4c", 0.4853, 0.25, 0.2839]], "relaxed_in": "r²SCAN", "starting_structure": "a measured one from the Crystallography Open Database"}, "ground_state": {"method": "r²SCAN", "program": "dft", "energy_above_hull_meV_per_atom": 0, "magnetic_order": "none"}, "notes_on_the_results": {"notes": ["The bands have a gap of 4.29 eV, against a gap of 4.29 eV without spin–orbit coupling.", "Within 0.3 eV of their top, the valence bands have maxima at Γ (one valley), at Γ (one valley, 0.11 eV lower), at a point near k = (0.5, 0.34, 0.5) (2 valleys, 0.20 eV lower), at Γ (one valley, 0.22 eV lower) and further off at other points. Here k is in the reciprocal axes of the conventional cell. Valleys with a barrier of under 15 meV between them count as one. Where two bands cross, the interpolation can make the crossing look like a valley.", "The sums count the calculated bands' states within 1.2 eV of the band edges, with BoltzTraP2's limit on the Fermi function's argument (fd._FD_XMAX) set to 60. For the second set, our script finds the mean squared velocity at each energy in bins of 0.005 meV, on up to eight randomly shifted k-meshes.", "BoltzTraP2 interpolated the bands from 405 k-points that symmetry leaves distinct, and misses further points near the edges by about 1 meV. The crystal's lattice planes lie up to 11.9 Å apart, so each k-point near a band edge was put on a line of 16 across the zone, at right angles to those planes. As a check, the sums were repeated with lines of half as many, and with a Fourier series that is smoother from one line to the next, each time with other random shifts. That changes the given tables of Seebeck coefficients and conductivities by 2% or less, with a coefficient's size taken as at least 86 μV/K and at most 500.", "The highest power factor is sought among the dopings of 10¹⁷ to 10²¹ per cm³ that give the coefficient the carriers' own sign, and leave the Fermi level within 0.5 eV of the gap. At 600 and 900 K it is still rising at one of those limits."]}, "run_times": {"this_property": ["r²SCAN+SOC single point with band energies, 5 runs (28 atoms, 24 k-points): from 55 s (bands at 28 k-points) to 5.8 min (bands at 153 k-points) on 16 vCPUs, summing to 12 min.", "BoltzTraP2, band interpolation and Boltzmann transport, 3 runs (28 atoms, 28 bands): from 35 s (219 irreducible k-points) to 46 s (405 irreducible k-points) on 4 vCPUs (AMD EPYC), summing to 2.1 min.", "BoltzTraP2, band interpolation and search for valleys (28 atoms, 28 bands, 104 irreducible k-points): 2 s on 4 vCPUs (Intel Xeon).", "Together these used 3.2 vCPU-hours."]}}